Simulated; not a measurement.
{"formula": "CsGeBr3", "space_group": "R3m", "property": "second-order optical susceptibility", "method": {"name": "r²SCAN perturbation theory to third order, for the electrons at low frequency with the ions held, on the structure from r²SCAN+rVV10", "program": "The DFT code, with our own scripts for the figures over directions", "known_error": "In our tests on CdTe, ZnGeP₂, GaAs and ZnO, whose gaps in r²SCAN are under 1.5 eV, the largest entries were 1.2, 1.2, 1.35 and 3.2 times those measured with infrared light (ZnO's by Zu et al., arXiv:2304.14532), and a smaller entry was far rougher."}, "notes": ["The response has local fields but no excitons, and keeps r²SCAN's own gap, which is about 1.2 eV on its k-mesh, though a mesh can miss the band edges.", "d is half of χ⁽²⁾, in Voigt's notation with x along a and z along c. Symmetry, and Kleinman's at low frequency, gives the entries that aren't listed, and all change sign in the inverted crystal.", "A powder's d is Kurtz and Perry's root mean square over orientations, which ignores phase matching. The largest d is a size, without its sign.", "The remaining notes are on the crystal's structure and ground state.", "The gap of a halide in r²SCAN+rVV10 is typically 25 to 35% too narrow, by our tests."], "values": {"powder_d_pm_per_V": 23.8, "largest_d_with_pump_and_harmonic_polarised_alike_pm_per_V": 30.8, "light_polarised_for_that_d": "at θ = 42° from z and φ = 30° from x", "d_pm_per_V": {"d33": 27.7, "d31": 17.1, "d22": -7.74}, "refractive_indices_for_light_polarised": {"across c": 2.261, "along c": 2.234}, "miller_ratio_pm_per_V": 0.353}, "structure": {"cell": {"a": 7.827, "c": 9.849}, "sites": [["Cs", "3a", 0, 0, 0], ["Ge", "3a", 0, 0, 0.4767], ["Br", "9b", 0.1606, 0.8394, 0.3423]], "relaxed_in": "r²SCAN+rVV10", "starting_structure": "a calculated one from the Materials Project"}, "ground_state": {"method": "r²SCAN+rVV10", "program": "dft", "energy_above_hull_meV_per_atom": 0, "magnetic_order": "none"}, "notes_on_the_results": {"notes": ["Miller's ratio is the powder's d over the cube of the mean linear susceptibility. The run bounds its own numerical error at 0.01 pm/V in an entry of d."]}, "run_times": {"this_property": ["r²SCAN DFPT Raman tensors and χ⁽²⁾ with their ground state (5 atoms, 4×4×4 k-mesh, 11×11×11 k-mesh for the density and further k-points of its own for the field's response): 96 s on 16 vCPUs (AMD EPYC)."]}}